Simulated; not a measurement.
{"fragment": "CH3N", "formula": "CH3N", "face": "MnP-type RhSi(011)", "about": "Part of a network of reactions for the thermal atomic layer deposition of RhSi on itself. The slab was cut from the crystal at rev-vdW-DF2's lattice (a = 5.570, b = 3.107, c = 6.393 Å), and is 7.0 Å thick, with its lowest 50% of atoms held and Si outermost. In rev-vdW-DF2 it had the lowest surface energy of 38 endings of 9 low-index faces that aren't polar, each in its smallest cell, at chemical potentials midway between those of the film's equilibria with its two neighbouring solids. In rev-vdW-DF2's tests of this slab with Cl, CO and an adatom, a finer k-mesh than the energies' moved an energy of adsorption by up to 0.02 eV (1.2%), and more held layers by 0.05 eV (3.8%), where the percentages are of those energies' mean size. The film is taken to be this form of the crystal, though it may grow in another, or be amorphous.", "method": "Plane-wave PAW DFT. rev-vdW-DF2 made the structures and vibrations, from starts that learned potentials proposed, and r²SCAN+rVV10, optB88-vdW and RPBE are single points on those structures. optB88-vdW is close kin to rev-vdW-DF2, so their agreement shows little, and RPBE has no dispersion, so it binds large fragments too weakly. A star marks what is adsorbed. Each fragment is alone in its cell on a clean face, where a film that grows is crowded and rough. Energies are electronic, with no zero-point energy unless they say so. The slab is Rh48Si48, with its lowest 48 atoms held, in a cell of 1.58 nm² by 22.5 Å, with a dipole correction. Its k-mesh is 2×2 shifted for structures and 2×2 shifted for energies, which are extrapolated from a Gaussian smearing of 0.2 eV. Each energy had a search for lower electronic states. rev-vdW-DF2's also tested for a magnet, and the other methods have spin only where it found one. Free molecules and solids were relaxed in rev-vdW-DF2 too, in cells and meshes of their own, and each method has one cutoff for them and the slab. Atoms count as bonded within 1.22 times the sum of their covalent radii plus 0.1 Å, and hollows of different stacking aren't told apart. Wavenumbers are with the slab held still, so by the reduced mass the stretch of a bond to one of its atoms is too low, by up to about half where that atom is much the lighter.", "search": "The learned potential PET-MAD relaxed 40 starts, which were made by docking it at random sites. It then tried 16 changes to the lowest. Another learned potential relaxed 96 more starts. DFT relaxed 5 of the proposed structures.", "known_errors": ["Against 9 binding energies of H, O and small molecules on Ru, Rh and Ir, derived from measurements, the mean absolute error was 0.33 eV (29% of the mean size) in rev-vdW-DF2, 0.49 (43%) in r²SCAN+rVV10, 0.33 (29%) in optB88-vdW and 0.29 (25%) in RPBE. In rev-vdW-DF2, all of them were too strong. RPBE's error is mostly that of NH₃ and two alkanes, which it binds too weakly or not at all. In rev-vdW-DF2, 7 differences between them of over 0.2 eV (0.61 on average) were 25% off, and 100% had the right sign. So rev-vdW-DF2 missed our pass mark (0.2 eV and 25%, with differences under 50% off and 85% right in sign). Trends between faces are barely tested. No measured case had a halogen, a precursor or a large ligand, or was on Mo or a compound.", "A random 75 early fragments were searched again, about three times as hard and from another seed. In rev-vdW-DF2 that found a state over 0.1 eV lower (3% of a mean formation energy) in 6 of them, by at most 0.8 eV. The larger ones among them had had about 50 to 65 starts on PET-MAD, where later ones have 112."], "first_starts_that_became_something_else_on_PET-MAD": {"HCN* + 2 H*": 2, "CH2N* + H*": 1}, "formation_energy_eV": {"reaction": "CH4(g) + NH3(g) → CH3N* + 2 H2(g)", "rev-vdW-DF2": 1.37, "r²SCAN+rVV10": 1.55, "optB88-vdW": 1.29, "RPBE": 2.06, "range": "0.77 eV, 49% of their mean size (0.26 eV without RPBE)", "signs": "agree"}, "in_rev-vdW-DF2": {"bonded": "N to 1 Rh and 1 Si", "bonds_to_the_slab_Å": {"N5–Si(s)": [1.69], "N5–Rh(s)": [2.15]}, "own_bonds_Å": {"C1–H2": 1.1, "C1–H3": 1.1, "C1–H4": 1.12, "C1–N5": 1.43}, "bader_charge_e": -1.01, "bader_charges_e": {"C1": 0.38, "H2": 0.03, "H3": 0.02, "H4": -0.01, "N5": -1.42}, "work_function_eV": {"clean": 4.84, "with_it": 4.69}, "d_band_centre_of_the_bonded_atoms_when_clean_eV": -2.07, "largest_move_of_a_slab_atom_Å": 0.2, "wavenumbers_cm-1": "85 141 212 267 354 519 1042 1074 1160 1366 1402 1421 2767 2914 2963", "poses_and_their_eV_above_it_on_the_structures_mesh": [["N to 1 Rh and 1 Si", 0.0], ["N to 2 Rh and 1 Si", 0.06], ["N to 1 Rh and 1 Si", 0.06], ["N to 1 Rh and 2 Si", 0.35]], "structure_Å": "C1 0.00 0.00 2.45; H2 0.27 0.67 3.29; H3 0.41 -1.00 2.66; H4 -1.11 -0.09 2.42; N5 0.54 0.51 1.23; Rh(s) 0.03 -0.59 -0.54; Si(s) 0.23 1.82 0.20"}, "run_times": ["a search for a fragment's poses with the learned potential PET-MAD (101 atoms): 281 s on 16 vCPUs (Intel Xeon).", "relaxations with a learned potential, and not DFT (101 atoms): 12 s on one shared H100.", "rev-vdW-DF2 relaxation of a slab, 6 runs (96 to 101 atoms): 34 to 130 s each on 16 vCPUs (AMD EPYC).", "rev-vdW-DF2 single point on a slab, with a search for lower electronic states, 4 runs (96 to 101 atoms): 20 to 274 s each on 16 vCPUs (AMD EPYC).", "r²SCAN+rVV10 single point on a slab, with a search for lower electronic states, 2 runs (96 to 101 atoms): 98 to 136 s each on 16 vCPUs (AMD EPYC).", "optB88-vdW single point on a slab, with a search for lower electronic states, 2 runs (96 to 101 atoms): 34 to 37 s each on 16 vCPUs (AMD EPYC).", "RPBE single point on a slab, with a search for lower electronic states, 2 runs (96 to 101 atoms): 19 to 99 s each on 16 vCPUs (AMD EPYC, Intel Xeon).", "rev-vdW-DF2 force constants of an adsorbate by finite differences in the DFT code (101 atoms): 1,522 s on 16 vCPUs (Intel Xeon)."]}